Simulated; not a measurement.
{"formula": "Ga2Sn", "space_group": "I4/mmm", "property": "plasma frequency and Fermi velocity", "method": {"name": "r²SCAN", "program": "The DFT code and BoltzTraP2 26.3.1", "known_error": "In our tests on 28 metals, its plasma frequencies missed the measured ones by 13% in the median and were mostly too high, most of all in the magnets Fe and FeSn, at 1.7 and 2.6 times the measured."}, "notes": ["BoltzTraP2 interpolated the bands from 1885 irreducible k-points. The sums over the Fermi surface are at 300 K, without spin–orbit coupling. The plasma frequency is Drude's, unscreened. All electrons are taken to have one mean free path λ, which isn't calculated. Correlations that make electrons heavier are left out.", "The remaining notes are on the crystal's structure and ground state.", "r²SCAN puts grey tin, the reference for Sn, about 0.1 eV per atom too far below white tin, the metal (against the real difference in Mehl et al., arXiv:2010.07168). So a metal's formation energy can be about 0.1 eV too high for each Sn atom, as our fit to measured intermetallics also finds, with a wide scatter. That changes its energy above the hull only where elemental Sn is a competing phase."], "caution": "The crystal's structure or ground state is in some doubt; see the notes after the results.", "structure": {"cell": {"a": 3.263, "c": 11.927}, "sites": [["Ga", "4e", 0, 0, 0.3201], ["Sn", "2a", 0, 0, 0]], "relaxed_in": "r²SCAN", "starting_structure": "a calculated one from the Alexandria database"}, "values": {"plasma_frequency_eV": 10.92, "rms_fermi_velocity_1e5_m_per_s": 15.4, "resistivity_times_mean_free_path_1e-16_ohm_m2": 6.63, "lowest_plasma_frequency_eV": 9.42, "highest_plasma_frequency_eV": 11.59, "resistivity_times_mean_free_path_along_best_axis_1e-16_ohm_m2": 5.95, "resistivity_times_mean_free_path_along_worst_axis_1e-16_ohm_m2": 8.59}, "ground_state": {"method": "r²SCAN", "program": "dft", "energy_above_hull_meV_per_atom": 199, "magnetic_order": "none"}, "notes_on_the_results": {"notes": ["The plasma frequency is 11.59 eV in the ab plane and 9.42 along c, with a root mean square of 10.92. On their own k-mesh, these sums have 0.40 states per eV and atom at the Fermi level.", "The resistivity times λ is 5.95 × 10⁻¹⁶ Ω m² in the ab plane and 8.59 along c, with a harmonic mean of 6.63.", "The remaining notes are on the crystal's structure and ground state.", "The crystal's relaxation moved far from the starting structure."]}, "run_times": {"this_property": ["r²SCAN single point with band energies, 6 runs (3 atoms, 800 k-points): from 7 s to 9 s (both of those: bands at 320 k-points) on 4 vCPUs (AMD EPYC), summing to 47 s.", "r²SCAN single point with band energies (3 atoms, 800 k-points, bands at 1,885 k-points): 9 s on 16 vCPUs (AMD EPYC).", "BoltzTraP2, band interpolation and Boltzmann transport, 4 runs (3 atoms, 5 bands): from 10 s (278 irreducible k-points) to 29 s (1,885 irreducible k-points) on 4 vCPUs (AMD EPYC), summing to 66 s.", "Together these used 9.9 vCPU-minutes."]}}